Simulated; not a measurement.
{"property": "migration barrier of a dopant or an impurity", "host": "Sc2O3", "host_structure": "bixbyite", "guest": "Ge", "defect": "interstitial Ge", "charge": 4, "unpaired_electrons": 0, "choice_of_charge": "A rough first look in r²SCAN tried the charges +4, +2 and 0. This one was taken as the lowest of those over part of the gap. It needn't be the stable one at a given Fermi level.", "definition": "The highest point of the lowest path that was found on which the guest can travel without end in at least one direction, counted from the defect's lowest form (a form is a relaxed local minimum), at a fixed charge and spin. As for diffusion in equilibrium, the path needn't pass through that form, though a guest that starts there has to get out of it first. The guest may take a host atom's site while that atom stays beside it (within 3.3 Å for the lowest form, unless the path has a lower one, and about 4.7 Å on the way, or 0.3 Å more in the larger cell). It leaves out the energy to form the defect, and any trapping at others.", "method": "Plane-wave PAW DFT in our DFT code, on the host's r²SCAN lattice, with the supercell fixed and all atoms free. Forms were relaxed from many starts and joined by climbing-image elastic bands, in r²SCAN at 420 eV, in 80 sites with one mean-value k-point. The search then went on from its low forms and hops in 320 sites with the Γ point. In all it took 112 relaxations and 70 bands in r²SCAN. r²SCAN's barrier is from single points on the deciding structures, at 520 eV with one mean-value k-point. HSE06's adds to each of those the change from r²SCAN to HSE06 in the 80-site cell, where both relaxed the forms and the bands. HSE06 had no search of its own. The barrier has no spin polarisation. Single points at 420 eV, with the searches' k-points, then tested the lowest form and the highest saddle against r²SCAN's triplet and, if that lay under 2.5 eV above, against a start with opposite spins. Warnings about magnetism can come from those. A charged cell has a uniform background, and no correction, which would nearly cancel in a barrier. There is no zero-point, thermal, spin–orbit or added dispersion term.", "known_errors": "Against measured barriers of interstitials, r²SCAN missed 13 in covalent semiconductors, mostly silicon, by 0.11 eV on average (at worst 0.75 too low); 5 of H, Li and He in TiO₂, SnO₂ and In₂O₃ by 0.42 eV on average (at worst 1.15 too low); and 10 loosely measured ones, most in nitrides, by 0.43 eV on average (at worst 1.15 too low). HSE06 did about as well. None was of a halogen or in HfO₂, ZrO₂ or Al₂O₃, and a measured barrier can include trapping or be along a harder direction. The search can miss a lower form or path. A second one, with other random starts and twice the effort, moved 3 of 97 barriers by over 0.1 eV. VASP, on the same structures, came within 0.02 eV of 18 r²SCAN barriers of closed-shell defects in hosts with a gap, on average, and 0.11 at worst.", "migration_barrier_eV": {"r2SCAN": 1.78, "HSE06": 1.8}, "r2SCAN_barrier_is_for_travel": "in all three dimensions", "directions": {"about": "These are r²SCAN's as relaxed, and those by extent count from form A. Directions and planes are in the conventional cell, and stand for their equivalents, which together may span more dimensions than one path does. All but the lowest had a lighter search, and so are upper bounds.", "r2SCAN_barriers_by_extent_of_travel_eV": {"in all three dimensions": 1.78}}, "path": {"about": "Structures and energies here are r²SCAN's as relaxed, before the final single points, and energies count from form A. A letter stands for all of a form's copies by symmetry, and a hop may be taken either way. Up to five of the lowest forms are listed, with those on the path. Other atoms than those named may lie well off their sites.", "forms": {"A": {"r2SCAN_energy_eV": 0.0, "is": "Ge between the sites. Nearest to the guest are 6 O at 1.90 to 1.97 Å."}, "B": {"r2SCAN_energy_eV": 0.39, "is": "Ge between the sites. Nearest to the guest are 6 O at 1.92 Å."}, "C": {"r2SCAN_energy_eV": 0.39, "is": "Ge between the sites. Nearest to the guest are 4 O at 1.74 to 1.76 Å."}, "D": {"r2SCAN_energy_eV": 0.43, "is": "Ge 0.5 Å from a site of Sc, with a displaced Sc atom 2.7 Å from it. Nearest to the guest are 4 O at 1.81 to 1.86 Å and 1 O at 2.08 Å."}, "E": {"r2SCAN_energy_eV": 0.45, "is": "Ge 0.7 Å from a site of Sc, with a displaced Sc atom 2.7 Å from it. Nearest to the guest are 4 O at 1.76 to 1.90 Å."}, "F": {"r2SCAN_energy_eV": 0.48, "is": "Ge between the sites, with a displaced Sc atom 3.1 Å from it. Nearest to the guest are 4 O at 1.77 to 1.85 Å."}}, "hops": [{"hop": 1, "between": ["A", "F"], "largest_moves": "Sc by 1.1 Å and Ge by 0.7 Å", "r2SCAN_energies_along_it_eV": [0.0, 0.28, 0.61, 0.53, 0.48]}, {"hop": 2, "between": ["F", "C"], "largest_moves": "Ge by 1.6 Å and Sc by 1.4 Å", "r2SCAN_energies_along_it_eV": [0.48, 0.68, 0.8, 1.78, 1.21, 0.77, 0.39], "is_the_highest": true}], "a_sequence_of_hops_that_repeats": [1, 2, 2, 1], "at_the_highest_saddle": "Nearest to the guest are 5 O at 1.77 to 2.07 Å."}, "r2SCAN_as_relaxed_by_sites_in_the_supercell_eV": {"80": 1.74, "320": 1.78, "80, for the larger cell's form and saddle": 1.74}, "structures": {"about": "The cells are the host's r²SCAN ones. The atoms are those within 4.5 Å of the guest, in Å from it, as r²SCAN relaxed them. The saddle needn't lie beside the lowest form.", "space_group": "Ia-3 (206)", "conventional_cell_ang": [[9.835, 0.0, 0.0], [0.0, 9.835, 0.0], [0.0, 0.0, 9.835]], "supercell_ang": [[-9.835, 9.835, 9.835], [9.835, -9.835, 9.835], [9.835, 9.835, -9.835]], "lowest_form": ["Ge 0.00 0.00 0.00", "O -1.90 0.06 -0.04", "O 0.04 -1.90 -0.06", "O 0.06 0.04 1.90", "O -0.17 0.11 -1.96", "O 0.11 1.96 0.18", "O 1.96 -0.17 -0.11", "Sc -1.53 -1.53 1.53", "Sc 1.41 -1.36 -1.79", "Sc -1.36 1.80 -1.41", "Sc 1.79 1.41 1.36", "O 2.43 0.13 -2.80", "O 0.13 2.80 -2.43", "O 2.80 2.43 -0.12", "O -2.57 -2.67 0.27", "O -0.26 -2.57 2.67", "O -2.67 -0.26 2.58", "Sc -1.25 -3.32 -1.27", "Sc 1.27 -1.24 3.32", "Sc -3.32 1.27 1.25", "O 0.11 -2.61 -2.75", "O -2.61 2.76 -0.10", "O 2.76 0.11 2.61", "Sc 0.93 1.30 -3.71", "Sc 3.71 0.93 -1.29", "Sc 1.30 3.71 -0.93", "Sc -3.74 -1.27 -0.91", "Sc 0.91 -3.74 1.28", "Sc -1.28 0.91 3.75", "O -2.59 -2.14 -2.40", "O 2.40 -2.59 2.14", "O -2.14 2.41 2.60", "Sc -1.25 -1.26 -3.74", "Sc 3.74 -1.25 1.26", "Sc -1.26 3.74 1.26"], "highest_saddle": ["Ge 0.00 0.00 0.00", "O -1.22 1.28 -0.11", "O 1.30 -1.23 -0.15", "O 0.83 0.96 1.40", "O -1.24 -1.22 -0.93", "O -1.07 -0.86 1.55", "O 0.88 0.78 -2.02", "Sc -0.50 -0.58 -2.68", "Sc 0.11 -2.55 1.12", "Sc -2.77 -0.13 0.48", "Sc 2.59 -0.28 1.30", "Sc -0.16 2.82 0.87", "O 1.28 -1.62 2.49", "Sc -0.09 -0.22 3.33", "O 3.45 0.68 -0.25", "O 1.13 3.38 -0.68", "O -1.76 0.95 -3.03", "Sc -2.30 2.38 -1.62", "Sc 2.61 2.20 -1.48", "O 1.03 -1.73 -3.14", "Sc 2.03 -2.78 -1.61", "O 0.86 -3.88 -0.17", "O -3.80 1.23 -0.66", "O -1.54 3.87 -0.30", "O -3.65 0.69 2.05", "Sc -2.96 -2.69 -1.63", "O -4.06 -1.51 -0.21", "O -1.42 3.36 2.42", "Sc 2.41 -0.28 -3.66", "O 3.50 1.17 2.43", "O 1.27 3.74 2.06", "O -1.12 -3.81 2.03"]}, "warnings_in_any_run_including_those_set_aside": {"cutoff_below_recommended": "The cutoff of 420 eV is below the recommended 500 eV.", "neb_end_point": "The last end point is at least 0.274 eV higher than another geometry on the same side of the energy maximum, so the barrier from this end point is underestimated.", "changed_orbitals": "An atom's p, d or f electrons moved to other orbitals or atoms between two SCF runs.", "lost_moment": "An atom or the cell lost its initial magnetic moment."}, "run_times": ["a first look at one charge, with several r²SCAN relaxations side by side, in our DFT code (81 atoms): 173 s on 16 vCPUs (AMD EPYC).", "a stretch of the search, which is many r²SCAN relaxations and elastic bands, in our DFT code, 3 runs (81 to 321 atoms): 1,035 to 6,292 s each on 16 vCPUs (AMD EPYC).", "r²SCAN single point, in our DFT code, 2 runs (81 atoms): 16 to 21 s each on 16 vCPUs (AMD EPYC).", "r²SCAN single point, at the higher cutoff and on the finer mesh, in our DFT code, 2 runs (321 atoms): 145 to 167 s each on 16 vCPUs (AMD EPYC).", "relaxations in r²SCAN and then in HSE06, in our DFT code (81 atoms): 72 s on 16 vCPUs (AMD EPYC).", "elastic bands in r²SCAN and then in HSE06, with their ends' relaxations, in our DFT code (81 atoms): 360 s on 16 vCPUs (AMD EPYC).", "HSE06 single point, in our DFT code (81 atoms): 50 s on 16 vCPUs (AMD EPYC).", "r²SCAN single points that test a closed shell against spin-polarised states, in our DFT code, 3 runs (81 to 321 atoms): 49 to 260 s each on 16 vCPUs (AMD EPYC)."]}